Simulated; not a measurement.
{"material": "amorphous Zr₀.₈Ba₀.₂O₁.₁N₀.₄₇ on GaN", "family": "amorphous insulators on GaN and silicon carbide", "design": {"channel": "GaN", "host": "Zr", "guest": "Ba", "share": 0.2, "nitrogen": 0.3}, "what": "one periodic stack of amorphous Zr₀.₈Ba₀.₂O₁.₁N₀.₄₇ and GaN(0001), with two interfaces", "formula": "Ba8Ga120Zr33H18N142O50", "method": "Quenched from the melt with the learned potential PET-MAD, and partly relaxed in r²SCAN with the channel's inner planes held. The barriers use this stack's line-up, HSE06 edges for the channel, and dielectric-dependent PBE0 edges for the vibrating glass. The channel is two mirrored halves, whose backs are capped with hydrogen and face each other across a gap.", "check_against_measurements": {"summary": "Barriers for holes were compared with 18 photoemission values from three groups, mostly of simple oxides on GaN. A change of insulator within one group's values was 0.63 eV off, against 1.03 eV for predicting no change, but among the metal oxides alone it was hardly better than predicting no change. Barriers for electrons failed the same check (1.6 eV off, no better than no change), and oxynitrides, the interface's own dipole and the other properties are unchecked.", "properties": {"barrier for holes": {"bar": "missed, with an error in a change of 0.63 eV, where 0.5 was allowed and predicting no change gives 1.03", "least_change_taken_as_resolved": "0.65 eV"}}, "failed": {"barrier for electrons": "an error in a change of 1.63 eV, against a bar of 0.50 and 1.60 for predicting no change"}}, "known_limit": "Against 12 measured cases on GaN and SiC, ten of this method's conduction edges were within about 0.8 eV, as often high as low. MgO's was about 3 eV too low, and that of an oxide of Al and Ti 1.5 eV too high. So a change in the barrier for electrons between insulators was no better than predicting none.", "caveats": ["By our own rule, a cell is partly crystallised if its cations' strongest Bragg peak is over half a perfect crystal's. Glassy ones have 0.15 to 0.4 of it, and some lie between.", "The hybrid's gaps of these glasses can miss those of real films by about 2 eV either way. Silica's is 9.9 eV against a measured 8.9 (Afanas'ev and Stesmans, 2000), and MgO's barriers on GaN are 2.3 eV for holes and 0.1 for electrons, against a measured 1.2 and 2.8 (Supardan and colleagues, 2019)."], "against_photoemission": "This very pair wasn't compared. In the check's ZrO₂ on GaN, the insulator's conduction edge over the channel's valence edge is 0.32 eV below one group's measured value, and the barrier for holes is 0.75 eV above one group's measured value. Nitrogen moves the valence edge, and this design may miss by another amount.", "quench_ps": 13.8, "partly_crystallised": false, "strongest_bragg_peak_of_the_cations": 0.243, "barriers_ev": {"electrons": 1.343, "holes": -0.395}, "r2scan_gap_at_one_k_point_ev": 1.497, "largest_force_left_ev_angstrom": 0.077, "structure_from_learned_potential": {"lattice_angstrom": [[9.567, 5.524, 0.0], [-9.567, 5.524, 0.0], [0.0, 0.0, 47.22]], "sites_fractional": [["Ga", 0.9959, 0.4976, 0.5949], ["Ga", 0.159, 0.8265, 0.5951], ["Ga", 0.0017, 0.0016, 0.5955], ["Ga", 0.1638, 0.331, 0.5954], ["Ga", 0.3292, 0.6644, 0.5866], ["Ga", 0.3319, 0.1745, 0.5927], ["Ga", 0.5023, 0.5067, 0.593], ["Ga", 0.6715, 0.8363, 0.594], ["Ga", 0.5037, 0.0038, 0.586], ["Ga", 0.667, 0.3351, 0.5963], ["Ga", 0.8331, 0.6675, 0.5944], ["Ga", 0.8361, 0.1713, 0.5963], ["N", 0.1638, 0.6656, 0.5799], ["N", 0.3328, 0.0002, 0.5819], ["N", 0.164, 0.1674, 0.5799], ["N", 0.3303, 0.4983, 0.5802], ["N", 0.5003, 0.8328, 0.5809], ["N", 0.5015, 0.3374, 0.5801], ["N", 0.6695, 0.6714, 0.5799], ["N", 0.8344, 0.003, 0.5808], ["N", 0.6695, 0.1705, 0.5804], ["N", 0.831, 0.5006, 0.5805], ["N", 0.9993, 0.8341, 0.5806], ["N", 0.0012, 0.3346, 0.5804], ["Ga", 0.1636, 0.6659, 0.5383], ["Ga", 0.3309, 1.0, 0.5385], ["Ga", 0.1652, 0.1666, 0.539], ["Ga", 0.3324, 0.4968, 0.5383], ["Ga", 0.5019, 0.8328, 0.5374], ["Ga", 0.5013, 0.334, 0.5391], ["Ga", 0.668, 0.6672, 0.5389], ["Ga", 0.8347, 0.0014, 0.5397], ["Ga", 0.6707, 0.1707, 0.5385], ["Ga", 0.8329, 0.5003, 0.5395], ["Ga", 0.9989, 0.8336, 0.5394], ["Ga", 0.0005, 0.3335, 0.5396], ["N", 0.0, 0.5, 0.5256], ["N", 0.1667, 0.8333, 0.5256], ["N", 0.0, 0.0, 0.5256], ["N", 0.1667, 0.3333, 0.5256], ["N", 0.3333, 0.6667, 0.5256], ["N", 0.3333, 0.1667, 0.5256], ["N", 0.5, 0.5, 0.5256], ["N", 0.6667, 0.8333, 0.5256], ["N", 0.5, 0.0, 0.5256], ["N", 0.6667, 0.3333, 0.5256], ["N", 0.8333, 0.6667, 0.5256], ["N", 0.8333, 0.1667, 0.5256], ["Ga", 0.0, 0.5, 0.4842], ["Ga", 0.1667, 0.8333, 0.4842], ["Ga", 0.0, 0.0, 0.4842], ["Ga", 0.1667, 0.3333, 0.4842], ["Ga", 0.3333, 0.6667, 0.4842], ["Ga", 0.3333, 0.1667, 0.4842], ["Ga", 0.5, 0.5, 0.4842], ["Ga", 0.6667, 0.8333, 0.4842], ["Ga", 0.5, 0.0, 0.4842], ["Ga", 0.6667, 0.3333, 0.4842], ["Ga", 0.8333, 0.6667, 0.4842], ["Ga", 0.8333, 0.1667, 0.4842], ["N", 0.1667, 0.6667, 0.4706], ["N", 0.3333, 1.0, 0.4706], ["N", 0.1667, 0.1667, 0.4706], ["N", 0.3333, 0.5, 0.4706], ["N", 0.5, 0.8333, 0.4706], ["N", 0.5, 0.3333, 0.4706], ["N", 0.6667, 0.6667, 0.4706], ["N", 0.8333, 1.0, 0.4706], ["N", 0.6667, 0.1667, 0.4706], ["N", 0.8333, 0.5, 0.4706], ["N", 0.0, 0.8333, 0.4706], ["N", 1.0, 0.3333, 0.4706], ["Ga", 0.1667, 0.6667, 0.4292], ["Ga", 0.3333, 1.0, 0.4292], ["Ga", 0.1667, 0.1667, 0.4292], ["Ga", 0.3333, 0.5, 0.4292], ["Ga", 0.5, 0.8333, 0.4292], ["Ga", 0.5, 0.3333, 0.4292], ["Ga", 0.6667, 0.6667, 0.4292], ["Ga", 0.8333, 1.0, 0.4292], ["Ga", 0.6667, 0.1667, 0.4292], ["Ga", 0.8333, 0.5, 0.4292], ["Ga", 0.0, 0.8333, 0.4292], ["Ga", 1.0, 0.3333, 0.4292], ["N", 0.0, 0.5, 0.4156], ["N", 0.1667, 0.8333, 0.4156], ["N", 0.0, 0.0, 0.4156], ["N", 0.1667, 0.3333, 0.4156], ["N", 0.3333, 0.6667, 0.4156], ["N", 0.3333, 0.1667, 0.4156], ["N", 0.5, 0.5, 0.4156], ["N", 0.6667, 0.8333, 0.4156], ["N", 0.5, 0.0, 0.4156], ["N", 0.6667, 0.3333, 0.4156], ["N", 0.8333, 0.6667, 0.4156], ["N", 0.8333, 0.1667, 0.4156], ["Ga", 0.0, 0.5, 0.3742], ["Ga", 0.1667, 0.8333, 0.3742], ["Ga", 0.0, 0.0, 0.3742], ["Ga", 0.1667, 0.3333, 0.3742], ["Ga", 0.3333, 0.6667, 0.3742], ["Ga", 0.3333, 0.1667, 0.3742], ["Ga", 0.5, 0.5, 0.3742], ["Ga", 0.6667, 0.8333, 0.3742], ["Ga", 0.5, 0.0, 0.3742], ["Ga", 0.6667, 0.3333, 0.3742], ["Ga", 0.8333, 0.6667, 0.3742], ["Ga", 0.8333, 0.1667, 0.3742], ["N", 0.1667, 0.6667, 0.3606], ["N", 0.3333, 1.0, 0.3606], ["N", 0.1667, 0.1667, 0.3606], ["N", 0.3333, 0.5, 0.3606], ["N", 0.5, 0.8333, 0.3606], ["N", 0.5, 0.3333, 0.3606], ["N", 0.6667, 0.6667, 0.3606], ["N", 0.8333, 1.0, 0.3606], ["N", 0.6667, 0.1667, 0.3606], ["N", 0.8333, 0.5, 0.3606], ["N", 0.0, 0.8333, 0.3606], ["N", 1.0, 0.3333, 0.3606], ["H", 0.3333, 1.0, 0.339], ["H", 0.1667, 0.1667, 0.339], ["H", 0.3333, 0.5, 0.339], ["H", 0.5, 0.8333, 0.339], ["H", 0.6667, 0.6667, 0.339], ["H", 0.6667, 0.1667, 0.339], ["H", 0.8333, 0.5, 0.339], ["H", 0.0, 0.8333, 0.339], ["H", 1.0, 0.3333, 0.339], ["Ga", 0.9988, 0.5041, 0.0], ["Ga", 0.1712, 0.8329, 0.0031], ["Ga", 0.9969, 0.9978, 0.9997], ["Ga", 0.1737, 0.3389, 0.0019], ["Ga", 0.335, 0.671, 0.0004], ["Ga", 0.3267, 0.1609, 0.9978], ["Ga", 0.5023, 0.503, 0.9987], ["Ga", 0.664, 0.8374, 0.0009], ["Ga", 0.5052, 0.0098, 0.002], ["Ga", 0.6682, 0.3375, 0.9966], ["Ga", 0.8341, 0.67, 0.0007], ["Ga", 0.8376, 0.1705, 0.0044], ["N", 0.1673, 0.6647, 0.0147], ["N", 0.3359, 0.0038, 0.0143], ["N", 0.1647, 0.1666, 0.0133], ["N", 0.3384, 0.5051, 0.0137], ["N", 0.4991, 0.8384, 0.0142], ["N", 0.4968, 0.3315, 0.0109], ["N", 0.6661, 0.6697, 0.0133], ["N", 0.8328, 0.9996, 0.0144], ["N", 0.6721, 0.1757, 0.0144], ["N", 0.8312, 0.5018, 0.0134], ["N", 0.0021, 0.835, 0.0138], ["N", 0.0063, 0.3406, 0.0139], ["Ga", 0.1667, 0.6657, 0.0556], ["Ga", 0.334, 0.0013, 0.0555], ["Ga", 0.1668, 0.1662, 0.0549], ["Ga", 0.3348, 0.5011, 0.0551], ["Ga", 0.4998, 0.8338, 0.0554], ["Ga", 0.4998, 0.3328, 0.0536], ["Ga", 0.6663, 0.6666, 0.0549], ["Ga", 0.8334, 0.9991, 0.0556], ["Ga", 0.667, 0.1687, 0.0555], ["Ga", 0.8326, 0.4995, 0.0547], ["Ga", 0.9998, 0.8334, 0.0553], ["Ga", 0.0018, 0.3355, 0.0555], ["N", 0.0, 0.5, 0.0686], ["N", 0.1667, 0.8333, 0.0686], ["N", 0.0, 0.0, 0.0686], ["N", 0.1667, 0.3333, 0.0686], ["N", 0.3333, 0.6667, 0.0686], ["N", 0.3333, 0.1667, 0.0686], ["N", 0.5, 0.5, 0.0686], ["N", 0.6667, 0.8333, 0.0686], ["N", 0.5, 0.0, 0.0686], ["N", 0.6667, 0.3333, 0.0686], ["N", 0.8333, 0.6667, 0.0686], ["N", 0.8333, 0.1667, 0.0686], ["Ga", 0.0, 0.5, 0.11], ["Ga", 0.1667, 0.8333, 0.11], ["Ga", 0.0, 0.0, 0.11], ["Ga", 0.1667, 0.3333, 0.11], ["Ga", 0.3333, 0.6667, 0.11], ["Ga", 0.3333, 0.1667, 0.11], ["Ga", 0.5, 0.5, 0.11], ["Ga", 0.6667, 0.8333, 0.11], ["Ga", 0.5, 0.0, 0.11], ["Ga", 0.6667, 0.3333, 0.11], ["Ga", 0.8333, 0.6667, 0.11], ["Ga", 0.8333, 0.1667, 0.11], ["N", 0.1667, 0.6667, 0.1236], ["N", 0.3333, 1.0, 0.1236], ["N", 0.1667, 0.1667, 0.1236], ["N", 0.3333, 0.5, 0.1236], ["N", 0.5, 0.8333, 0.1236], ["N", 0.5, 0.3333, 0.1236], ["N", 0.6667, 0.6667, 0.1236], ["N", 0.8333, 1.0, 0.1236], ["N", 0.6667, 0.1667, 0.1236], ["N", 0.8333, 0.5, 0.1236], ["N", 0.0, 0.8333, 0.1236], ["N", 1.0, 0.3333, 0.1236], ["Ga", 0.1667, 0.6667, 0.165], ["Ga", 0.3333, 1.0, 0.165], ["Ga", 0.1667, 0.1667, 0.165], ["Ga", 0.3333, 0.5, 0.165], ["Ga", 0.5, 0.8333, 0.165], ["Ga", 0.5, 0.3333, 0.165], ["Ga", 0.6667, 0.6667, 0.165], ["Ga", 0.8333, 1.0, 0.165], ["Ga", 0.6667, 0.1667, 0.165], ["Ga", 0.8333, 0.5, 0.165], ["Ga", 0.0, 0.8333, 0.165], ["Ga", 1.0, 0.3333, 0.165], ["N", 0.0, 0.5, 0.1786], ["N", 0.1667, 0.8333, 0.1786], ["N", 0.0, 0.0, 0.1786], ["N", 0.1667, 0.3333, 0.1786], ["N", 0.3333, 0.6667, 0.1786], ["N", 0.3333, 0.1667, 0.1786], ["N", 0.5, 0.5, 0.1786], ["N", 0.6667, 0.8333, 0.1786], ["N", 0.5, 0.0, 0.1786], ["N", 0.6667, 0.3333, 0.1786], ["N", 0.8333, 0.6667, 0.1786], ["N", 0.8333, 0.1667, 0.1786], ["Ga", 0.0, 0.5, 0.22], ["Ga", 0.1667, 0.8333, 0.22], ["Ga", 0.0, 0.0, 0.22], ["Ga", 0.1667, 0.3333, 0.22], ["Ga", 0.3333, 0.6667, 0.22], ["Ga", 0.3333, 0.1667, 0.22], ["Ga", 0.5, 0.5, 0.22], ["Ga", 0.6667, 0.8333, 0.22], ["Ga", 0.5, 0.0, 0.22], ["Ga", 0.6667, 0.3333, 0.22], ["Ga", 0.8333, 0.6667, 0.22], ["Ga", 0.8333, 0.1667, 0.22], ["N", 0.1667, 0.6667, 0.2336], ["N", 0.3333, 1.0, 0.2336], ["N", 0.1667, 0.1667, 0.2336], ["N", 0.3333, 0.5, 0.2336], ["N", 0.5, 0.8333, 0.2336], ["N", 0.5, 0.3333, 0.2336], ["N", 0.6667, 0.6667, 0.2336], ["N", 0.8333, 1.0, 0.2336], ["N", 0.6667, 0.1667, 0.2336], ["N", 0.8333, 0.5, 0.2336], ["N", 0.0, 0.8333, 0.2336], ["N", 1.0, 0.3333, 0.2336], ["H", 0.3333, 1.0, 0.2552], ["H", 0.1667, 0.1667, 0.2552], ["H", 0.3333, 0.5, 0.2552], ["H", 0.5, 0.8333, 0.2552], ["H", 0.6667, 0.6667, 0.2552], ["H", 0.6667, 0.1667, 0.2552], ["H", 0.8333, 0.5, 0.2552], ["H", 0.0, 0.8333, 0.2552], ["H", 1.0, 0.3333, 0.2552], ["O", 0.957, 0.5252, 0.8593], ["Zr", 0.9391, 0.8626, 0.878], ["Zr", 0.3392, 0.5294, 0.9372], ["O", 0.8969, 0.5402, 0.7466], ["Zr", 0.8342, 0.5305, 0.9328], ["N", 0.6869, 0.5538, 0.9116], ["O", 0.6441, 0.8387, 0.9614], ["Zr", 0.0359, 0.2002, 0.8332], ["O", 0.6745, 0.8439, 0.6334], ["O", 0.1402, 0.1554, 0.728], ["O", 0.4907, 0.8295, 0.7482], ["O", 0.3507, 0.3153, 0.6827], ["Ba", 0.8319, 0.3094, 0.784], ["Zr", 0.4998, 0.3679, 0.6498], ["Zr", 0.0077, 0.825, 0.6609], ["N", 0.2309, 0.9199, 0.7856], ["O", 0.0487, 0.8523, 0.7403], ["Zr", 0.8812, 0.6015, 0.8288], ["O", 0.8001, 0.868, 0.9056], ["N", 0.5088, 0.5348, 0.6321], ["O", 0.0411, 0.5771, 0.8037], ["O", 0.869, 0.1845, 0.9648], ["Zr", 0.0246, 0.497, 0.7199], ["Zr", 0.505, 0.8847, 0.9377], ["O", 0.2546, 0.4658, 0.7936], ["O", 0.9196, 0.7384, 0.7961], ["O", 0.288, 0.1164, 0.9592], ["Zr", 0.0601, 0.722, 0.7685], ["N", 0.3279, 0.1807, 0.6326], ["O", 0.0022, 0.3406, 0.7432], ["O", 0.6508, 0.5083, 0.6798], ["Zr", 0.0226, 0.1764, 0.9439], ["N", 0.4069, 0.0459, 0.738], ["N", 0.8627, 0.2171, 0.8549], ["N", 0.3404, 0.8256, 0.9083], ["Zr", 0.1683, 0.1677, 0.6626], ["O", 0.6069, 0.9191, 0.8569], ["N", 0.1425, 0.988, 0.8987], ["O", 0.194, 0.9998, 0.6776], ["Zr", 0.1826, 0.9824, 0.8226], ["Ba", 0.443, 0.3887, 0.8095], ["O", 0.8275, 0.8358, 0.6804], ["N", 0.9884, 0.9933, 0.9591], ["O", 0.8358, 0.3673, 0.9097], ["N", 0.6587, 0.3399, 0.636], ["O", 0.48, 0.0125, 0.6689], ["Zr", 0.6864, 0.7115, 0.9353], ["Ba", 0.3494, 0.8037, 0.7022], ["O", 0.1662, 0.3257, 0.6351], ["Zr", 0.8344, 0.497, 0.6573], ["O", 0.9535, 0.1953, 0.9072], ["Zr", 0.9911, 0.3925, 0.8793], ["Zr", 0.1531, 0.2868, 0.7576], ["O", 0.5056, 0.6728, 0.6896], ["O", 0.0551, 0.813, 0.8484], ["O", 0.8215, 0.6752, 0.9612], ["Zr", 0.2088, 0.581, 0.8208], ["Zr", 0.846, 0.0163, 0.6548], ["O", 0.501, 0.5208, 0.9588], ["Zr", 0.2257, 0.0451, 0.7469], ["Ba", 0.7825, 0.6847, 0.729], ["N", 0.0055, 0.0035, 0.6359], ["Zr", 0.7379, 0.2071, 0.9382], ["N", 0.162, 0.8262, 0.6345], ["Zr", 0.1591, 0.6675, 0.9356], ["Ba", 0.6088, 0.205, 0.7028], ["O", 0.1663, 0.502, 0.9132], ["Zr", 0.3293, 0.006, 0.6466], ["Zr", 0.4435, 0.7551, 0.874], ["O", 0.5391, 0.0417, 0.9631], ["O", 0.9915, 0.1921, 0.7931], ["Zr", 0.0151, 0.3549, 0.6576], ["N", 0.0312, 0.7152, 0.9122], ["N", 0.986, 0.4931, 0.6339], ["O", 0.1853, 0.8249, 0.9642], ["O", 0.7178, 0.427, 0.8171], ["N", 0.3239, 0.4631, 0.7388], ["N", 0.6426, 0.0409, 0.9109], ["Zr", 0.7897, 0.0437, 0.8801], ["O", 0.59, 0.0861, 0.7953], ["O", 0.1933, 0.3415, 0.9608], ["Zr", 0.4322, 0.9454, 0.7734], ["O", 0.963, 0.6639, 0.6865], ["O", 0.26, 0.7107, 0.8558], ["O", 0.3278, 0.9984, 0.8492], ["O", 0.8708, 0.3766, 0.6872], ["Zr", 0.3347, 0.4818, 0.6974], ["Zr", 0.4044, 0.6339, 0.7658], ["N", 0.6852, 0.3449, 0.9565], ["N", 0.1667, 0.4997, 0.6886], ["O", 0.9959, 0.5266, 0.9609], ["O", 0.7736, 0.6809, 0.8537], ["O", 0.2001, 0.1661, 0.8315], ["N", 0.8449, 0.1756, 0.6353], ["O", 0.8369, 0.6754, 0.6347], ["O", 0.1405, 0.407, 0.8489], ["O", 0.5714, 0.6341, 0.7785], ["O", 0.4745, 0.6247, 0.8481], ["Ba", 0.4605, 0.2761, 0.9229], ["O", 0.179, 0.6626, 0.7436], ["Zr", 0.1226, 0.939, 0.9406], ["Zr", 0.5879, 0.5627, 0.8749], ["Zr", 0.2091, 0.8493, 0.8804], ["N", 0.9205, 0.9964, 0.8527], ["O", 0.9993, 0.1694, 0.6795], ["O", 0.4965, 0.3662, 0.8678], ["Zr", 0.6435, 0.6821, 0.6605], ["Ba", 0.5965, 0.1845, 0.8468], ["N", 0.4997, 0.6628, 0.908], ["Ba", 0.7049, 0.8364, 0.8131], ["N", 0.338, 0.6771, 0.9598], ["O", 0.2618, 0.1953, 0.7764], ["O", 0.3642, 0.7435, 0.7984]]}, "structure_after_r2scan": {"lattice_angstrom": [[9.567, 5.524, 0.0], [-9.567, 5.524, 0.0], [0.0, 0.0, 47.22]], "sites_fractional": [["Ga", 0.9932, 0.4961, 0.5956], ["Ga", 0.1588, 0.8273, 0.5961], ["Ga", 0.9986, 0.9999, 0.5961], ["Ga", 0.1614, 0.3296, 0.5956], ["Ga", 0.3272, 0.6631, 0.5876], ["Ga", 0.3294, 0.1711, 0.5937], ["Ga", 0.5, 0.5047, 0.5935], ["Ga", 0.6691, 0.835, 0.5943], ["Ga", 0.5015, 0.0034, 0.5865], ["Ga", 0.6644, 0.3344, 0.5963], ["Ga", 0.8312, 0.6661, 0.5945], ["Ga", 0.8333, 0.1693, 0.5962], ["N", 0.1621, 0.665, 0.5804], ["N", 0.3307, 0.999, 0.5813], ["N", 0.162, 0.1661, 0.5802], ["N", 0.3282, 0.4974, 0.5803], ["N", 0.4981, 0.832, 0.5809], ["N", 0.498, 0.3353, 0.5801], ["N", 0.6674, 0.6701, 0.58], ["N", 0.832, 0.0009, 0.5807], ["N", 0.6673, 0.1697, 0.5802], ["N", 0.8296, 0.5, 0.5804], ["N", 0.998, 0.8331, 0.5809], ["N", 0.9995, 0.3339, 0.5805], ["Ga", 0.1633, 0.666, 0.5389], ["Ga", 0.3306, 0.9999, 0.5389], ["Ga", 0.165, 0.1664, 0.5395], ["Ga", 0.3321, 0.4969, 0.5387], ["Ga", 0.5015, 0.8328, 0.5379], ["Ga", 0.5006, 0.3336, 0.5395], ["Ga", 0.6678, 0.6671, 0.5392], ["Ga", 0.8345, 0.0011, 0.5399], ["Ga", 0.6702, 0.1705, 0.5388], ["Ga", 0.8327, 0.5002, 0.5397], ["Ga", 0.9988, 0.8336, 0.5399], ["Ga", 0.0003, 0.3335, 0.5399], ["N", 0.0, 0.5, 0.5256], ["N", 0.1667, 0.8333, 0.5256], ["N", 0.0, 0.0, 0.5256], ["N", 0.1667, 0.3333, 0.5256], ["N", 0.3333, 0.6667, 0.5256], ["N", 0.3333, 0.1667, 0.5256], ["N", 0.5, 0.5, 0.5256], ["N", 0.6667, 0.8333, 0.5256], ["N", 0.5, 0.0, 0.5256], ["N", 0.6667, 0.3333, 0.5256], ["N", 0.8333, 0.6667, 0.5256], ["N", 0.8333, 0.1667, 0.5256], ["Ga", 0.0, 0.5, 0.4842], ["Ga", 0.1667, 0.8333, 0.4842], ["Ga", 0.0, 0.0, 0.4842], ["Ga", 0.1667, 0.3333, 0.4842], ["Ga", 0.3333, 0.6667, 0.4842], ["Ga", 0.3333, 0.1667, 0.4842], ["Ga", 0.5, 0.5, 0.4842], ["Ga", 0.6667, 0.8333, 0.4842], ["Ga", 0.5, 0.0, 0.4842], ["Ga", 0.6667, 0.3333, 0.4842], ["Ga", 0.8333, 0.6667, 0.4842], ["Ga", 0.8333, 0.1667, 0.4842], ["N", 0.1667, 0.6667, 0.4706], ["N", 0.3333, 1.0, 0.4706], ["N", 0.1667, 0.1667, 0.4706], ["N", 0.3333, 0.5, 0.4706], ["N", 0.5, 0.8333, 0.4706], ["N", 0.5, 0.3333, 0.4706], ["N", 0.6667, 0.6667, 0.4706], ["N", 0.8333, 1.0, 0.4706], ["N", 0.6667, 0.1667, 0.4706], ["N", 0.8333, 0.5, 0.4706], ["N", 0.0, 0.8333, 0.4706], ["N", 1.0, 0.3333, 0.4706], ["Ga", 0.1667, 0.6667, 0.4292], ["Ga", 0.3333, 1.0, 0.4292], ["Ga", 0.1667, 0.1667, 0.4292], ["Ga", 0.3333, 0.5, 0.4292], ["Ga", 0.5, 0.8333, 0.4292], ["Ga", 0.5, 0.3333, 0.4292], ["Ga", 0.6667, 0.6667, 0.4292], ["Ga", 0.8333, 1.0, 0.4292], ["Ga", 0.6667, 0.1667, 0.4292], ["Ga", 0.8333, 0.5, 0.4292], ["Ga", 0.0, 0.8333, 0.4292], ["Ga", 1.0, 0.3333, 0.4292], ["N", 0.0, 0.5, 0.4156], ["N", 0.1667, 0.8333, 0.4156], ["N", 0.0, 0.0, 0.4156], ["N", 0.1667, 0.3333, 0.4156], ["N", 0.3333, 0.6667, 0.4156], ["N", 0.3333, 0.1667, 0.4156], ["N", 0.5, 0.5, 0.4156], ["N", 0.6667, 0.8333, 0.4156], ["N", 0.5, 0.0, 0.4156], ["N", 0.6667, 0.3333, 0.4156], ["N", 0.8333, 0.6667, 0.4156], ["N", 0.8333, 0.1667, 0.4156], ["Ga", 0.0, 0.5, 0.3742], ["Ga", 0.1667, 0.8333, 0.3742], ["Ga", 0.0, 0.0, 0.3742], ["Ga", 0.1667, 0.3333, 0.3742], ["Ga", 0.3333, 0.6667, 0.3742], ["Ga", 0.3333, 0.1667, 0.3742], ["Ga", 0.5, 0.5, 0.3742], ["Ga", 0.6667, 0.8333, 0.3742], ["Ga", 0.5, 0.0, 0.3742], ["Ga", 0.6667, 0.3333, 0.3742], ["Ga", 0.8333, 0.6667, 0.3742], ["Ga", 0.8333, 0.1667, 0.3742], ["N", 0.1667, 0.6667, 0.3606], ["N", 0.3333, 1.0, 0.3606], ["N", 0.1667, 0.1667, 0.3606], ["N", 0.3333, 0.5, 0.3606], ["N", 0.5, 0.8333, 0.3606], ["N", 0.5, 0.3333, 0.3606], ["N", 0.6667, 0.6667, 0.3606], ["N", 0.8333, 1.0, 0.3606], ["N", 0.6667, 0.1667, 0.3606], ["N", 0.8333, 0.5, 0.3606], ["N", 0.0, 0.8333, 0.3606], ["N", 1.0, 0.3333, 0.3606], ["H", 0.3333, 1.0, 0.339], ["H", 0.1667, 0.1667, 0.339], ["H", 0.3333, 0.5, 0.339], ["H", 0.5, 0.8333, 0.339], ["H", 0.6667, 0.6667, 0.339], ["H", 0.6667, 0.1667, 0.339], ["H", 0.8333, 0.5, 0.339], ["H", 0.0, 0.8333, 0.339], ["H", 1.0, 0.3333, 0.339], ["Ga", 0.9998, 0.5009, 0.0002], ["Ga", 0.1727, 0.8301, 0.003], ["Ga", 0.9979, 0.9955, 0.9997], ["Ga", 0.1744, 0.3358, 0.0019], ["Ga", 0.3365, 0.6683, 0.0001], ["Ga", 0.3269, 0.158, 0.9979], ["Ga", 0.5036, 0.5001, 0.9989], ["Ga", 0.6653, 0.8348, 0.0007], ["Ga", 0.5066, 0.007, 0.0013], ["Ga", 0.6701, 0.3336, 0.9961], ["Ga", 0.8355, 0.6674, 0.0006], ["Ga", 0.8384, 0.1678, 0.004], ["N", 0.1685, 0.6621, 0.0148], ["N", 0.3375, 0.0013, 0.0142], ["N", 0.1658, 0.1643, 0.0137], ["N", 0.3394, 0.5024, 0.0138], ["N", 0.5005, 0.8363, 0.0142], ["N", 0.4982, 0.3287, 0.011], ["N", 0.6677, 0.6676, 0.0134], ["N", 0.8336, 0.9974, 0.0145], ["N", 0.6731, 0.1725, 0.0143], ["N", 0.8323, 0.4993, 0.0134], ["N", 0.0037, 0.8326, 0.0139], ["N", 0.007, 0.3376, 0.014], ["Ga", 0.1669, 0.6654, 0.0555], ["Ga", 0.3344, 0.0011, 0.0552], ["Ga", 0.1669, 0.1659, 0.0548], ["Ga", 0.3348, 0.5008, 0.055], ["Ga", 0.4999, 0.8338, 0.0551], ["Ga", 0.4999, 0.3323, 0.0534], ["Ga", 0.6665, 0.6664, 0.0547], ["Ga", 0.8333, 0.9989, 0.0555], ["Ga", 0.6671, 0.1683, 0.0552], ["Ga", 0.8325, 0.4992, 0.0545], ["Ga", 1.0, 0.8332, 0.0551], ["Ga", 0.0018, 0.3351, 0.0554], ["N", 0.0, 0.5, 0.0686], ["N", 0.1667, 0.8333, 0.0686], ["N", 0.0, 0.0, 0.0686], ["N", 0.1667, 0.3333, 0.0686], ["N", 0.3333, 0.6667, 0.0686], ["N", 0.3333, 0.1667, 0.0686], ["N", 0.5, 0.5, 0.0686], ["N", 0.6667, 0.8333, 0.0686], ["N", 0.5, 0.0, 0.0686], ["N", 0.6667, 0.3333, 0.0686], ["N", 0.8333, 0.6667, 0.0686], ["N", 0.8333, 0.1667, 0.0686], ["Ga", 0.0, 0.5, 0.11], ["Ga", 0.1667, 0.8333, 0.11], ["Ga", 0.0, 0.0, 0.11], ["Ga", 0.1667, 0.3333, 0.11], ["Ga", 0.3333, 0.6667, 0.11], ["Ga", 0.3333, 0.1667, 0.11], ["Ga", 0.5, 0.5, 0.11], ["Ga", 0.6667, 0.8333, 0.11], ["Ga", 0.5, 0.0, 0.11], ["Ga", 0.6667, 0.3333, 0.11], ["Ga", 0.8333, 0.6667, 0.11], ["Ga", 0.8333, 0.1667, 0.11], ["N", 0.1667, 0.6667, 0.1236], ["N", 0.3333, 1.0, 0.1236], ["N", 0.1667, 0.1667, 0.1236], ["N", 0.3333, 0.5, 0.1236], ["N", 0.5, 0.8333, 0.1236], ["N", 0.5, 0.3333, 0.1236], ["N", 0.6667, 0.6667, 0.1236], ["N", 0.8333, 1.0, 0.1236], ["N", 0.6667, 0.1667, 0.1236], ["N", 0.8333, 0.5, 0.1236], ["N", 0.0, 0.8333, 0.1236], ["N", 1.0, 0.3333, 0.1236], ["Ga", 0.1667, 0.6667, 0.165], ["Ga", 0.3333, 1.0, 0.165], ["Ga", 0.1667, 0.1667, 0.165], ["Ga", 0.3333, 0.5, 0.165], ["Ga", 0.5, 0.8333, 0.165], ["Ga", 0.5, 0.3333, 0.165], ["Ga", 0.6667, 0.6667, 0.165], ["Ga", 0.8333, 1.0, 0.165], ["Ga", 0.6667, 0.1667, 0.165], ["Ga", 0.8333, 0.5, 0.165], ["Ga", 0.0, 0.8333, 0.165], ["Ga", 1.0, 0.3333, 0.165], ["N", 0.0, 0.5, 0.1786], ["N", 0.1667, 0.8333, 0.1786], ["N", 0.0, 0.0, 0.1786], ["N", 0.1667, 0.3333, 0.1786], ["N", 0.3333, 0.6667, 0.1786], ["N", 0.3333, 0.1667, 0.1786], ["N", 0.5, 0.5, 0.1786], ["N", 0.6667, 0.8333, 0.1786], ["N", 0.5, 0.0, 0.1786], ["N", 0.6667, 0.3333, 0.1786], ["N", 0.8333, 0.6667, 0.1786], ["N", 0.8333, 0.1667, 0.1786], ["Ga", 0.0, 0.5, 0.22], ["Ga", 0.1667, 0.8333, 0.22], ["Ga", 0.0, 0.0, 0.22], ["Ga", 0.1667, 0.3333, 0.22], ["Ga", 0.3333, 0.6667, 0.22], ["Ga", 0.3333, 0.1667, 0.22], ["Ga", 0.5, 0.5, 0.22], ["Ga", 0.6667, 0.8333, 0.22], ["Ga", 0.5, 0.0, 0.22], ["Ga", 0.6667, 0.3333, 0.22], ["Ga", 0.8333, 0.6667, 0.22], ["Ga", 0.8333, 0.1667, 0.22], ["N", 0.1667, 0.6667, 0.2336], ["N", 0.3333, 1.0, 0.2336], ["N", 0.1667, 0.1667, 0.2336], ["N", 0.3333, 0.5, 0.2336], ["N", 0.5, 0.8333, 0.2336], ["N", 0.5, 0.3333, 0.2336], ["N", 0.6667, 0.6667, 0.2336], ["N", 0.8333, 1.0, 0.2336], ["N", 0.6667, 0.1667, 0.2336], ["N", 0.8333, 0.5, 0.2336], ["N", 0.0, 0.8333, 0.2336], ["N", 1.0, 0.3333, 0.2336], ["H", 0.3333, 1.0, 0.2552], ["H", 0.1667, 0.1667, 0.2552], ["H", 0.3333, 0.5, 0.2552], ["H", 0.5, 0.8333, 0.2552], ["H", 0.6667, 0.6667, 0.2552], ["H", 0.6667, 0.1667, 0.2552], ["H", 0.8333, 0.5, 0.2552], ["H", 0.0, 0.8333, 0.2552], ["H", 1.0, 0.3333, 0.2552], ["O", 0.9858, 0.5191, 0.8553], ["Zr", 0.9384, 0.8486, 0.8791], ["Zr", 0.3413, 0.5204, 0.9377], ["O", 0.875, 0.5263, 0.7454], ["Zr", 0.8354, 0.5221, 0.933], ["N", 0.6913, 0.548, 0.9122], ["O", 0.647, 0.8329, 0.9616], ["Zr", 0.0368, 0.1918, 0.8334], ["O", 0.6645, 0.8382, 0.6335], ["O", 0.1236, 0.148, 0.7293], ["O", 0.474, 0.818, 0.7516], ["O", 0.3405, 0.3079, 0.6836], ["Ba", 0.8166, 0.2907, 0.7856], ["Zr", 0.4926, 0.3612, 0.6506], ["Zr", 0.997, 0.8189, 0.661], ["N", 0.2055, 0.9091, 0.7872], ["O", 0.0232, 0.8436, 0.7421], ["Zr", 0.8751, 0.5862, 0.8294], ["O", 0.8004, 0.8601, 0.9061], ["N", 0.4995, 0.5258, 0.6325], ["O", 0.0189, 0.5606, 0.8015], ["O", 0.8729, 0.1788, 0.9649], ["Zr", 0.0108, 0.4857, 0.721], ["Zr", 0.5073, 0.8767, 0.9372], ["O", 0.2313, 0.4528, 0.7958], ["O", 0.8882, 0.7115, 0.7966], ["O", 0.2863, 0.1094, 0.9597], ["Zr", 0.0382, 0.7104, 0.7689], ["N", 0.3218, 0.1724, 0.6334], ["O", 0.9828, 0.3275, 0.7441], ["O", 0.6418, 0.5025, 0.6801], ["Zr", 0.0257, 0.1701, 0.9436], ["N", 0.3845, 0.0307, 0.7399], ["N", 0.8647, 0.2056, 0.8551], ["N", 0.3405, 0.8138, 0.9087], ["Zr", 0.1578, 0.1642, 0.6627], ["O", 0.6109, 0.9087, 0.8562], ["N", 0.1377, 0.9766, 0.8999], ["O", 0.1773, 0.9938, 0.6789], ["Zr", 0.1735, 0.9746, 0.8256], ["Ba", 0.4349, 0.3785, 0.8114], ["O", 0.8159, 0.8274, 0.6802], ["N", 0.9871, 0.9877, 0.9594], ["O", 0.8307, 0.3617, 0.9078], ["N", 0.6515, 0.3382, 0.6354], ["O", 0.4768, 0.0212, 0.674], ["Zr", 0.6875, 0.7033, 0.9357], ["Ba", 0.3454, 0.799, 0.7049], ["O", 0.1574, 0.3206, 0.635], ["Zr", 0.8254, 0.4904, 0.6579], ["O", 0.9408, 0.1881, 0.9086], ["Zr", 0.9946, 0.3802, 0.88], ["Zr", 0.139, 0.2794, 0.7589], ["O", 0.4957, 0.6638, 0.69], ["O", 0.0505, 0.7952, 0.8491], ["O", 0.826, 0.6702, 0.9614], ["Zr", 0.1784, 0.5646, 0.8233], ["Zr", 0.8353, 0.0126, 0.6553], ["O", 0.5037, 0.5143, 0.9593], ["Zr", 0.2056, 0.0353, 0.7491], ["Ba", 0.7638, 0.6761, 0.7296], ["N", 0.9953, 0.9982, 0.6362], ["Zr", 0.7452, 0.1998, 0.9365], ["N", 0.1624, 0.8257, 0.6354], ["Zr", 0.1608, 0.6577, 0.9362], ["Ba", 0.5911, 0.2119, 0.7093], ["O", 0.1658, 0.4874, 0.9142], ["Zr", 0.3213, 0.003, 0.6511], ["Zr", 0.4476, 0.7438, 0.8734], ["O", 0.542, 0.0341, 0.9627], ["O", 0.9805, 0.176, 0.7936], ["Zr", 0.006, 0.3512, 0.6582], ["N", 0.0329, 0.7011, 0.9119], ["N", 0.9792, 0.4898, 0.6344], ["O", 0.1847, 0.8157, 0.9645], ["O", 0.7096, 0.409, 0.8208], ["N", 0.3056, 0.4627, 0.7399], ["N", 0.6423, 0.032, 0.9101], ["Zr", 0.7898, 0.0299, 0.8795], ["O", 0.5664, 0.0793, 0.7967], ["O", 0.1951, 0.3338, 0.9615], ["Zr", 0.4091, 0.9322, 0.7759], ["O", 0.9514, 0.6587, 0.6862], ["O", 0.2645, 0.7033, 0.8566], ["O", 0.3218, 0.989, 0.8509], ["O", 0.8594, 0.3686, 0.6871], ["Zr", 0.3222, 0.4743, 0.6987], ["Zr", 0.3849, 0.6225, 0.7694], ["N", 0.69, 0.3354, 0.9564], ["N", 0.1542, 0.4906, 0.6886], ["O", 0.9975, 0.5171, 0.9613], ["O", 0.7729, 0.6674, 0.8549], ["O", 0.2047, 0.1654, 0.8324], ["N", 0.8352, 0.1678, 0.635], ["O", 0.8307, 0.6702, 0.6344], ["O", 0.1443, 0.3938, 0.8513], ["O", 0.5521, 0.6193, 0.7806], ["O", 0.483, 0.6167, 0.8486], ["Ba", 0.4626, 0.2604, 0.923], ["O", 0.1582, 0.6568, 0.7433], ["Zr", 0.1206, 0.9305, 0.9413], ["Zr", 0.587, 0.5498, 0.876], ["Zr", 0.2072, 0.8323, 0.8811], ["N", 0.9294, 0.9866, 0.8529], ["O", 0.9896, 0.1631, 0.6797], ["O", 0.4905, 0.3524, 0.8704], ["Zr", 0.6328, 0.6768, 0.6608], ["Ba", 0.5888, 0.1669, 0.8491], ["N", 0.5018, 0.6536, 0.9085], ["Ba", 0.7145, 0.8163, 0.813], ["N", 0.3411, 0.6704, 0.9599], ["O", 0.2559, 0.1969, 0.7765], ["O", 0.3295, 0.728, 0.7999]]}, "definitions": "The barrier for holes is the channel's valence edge less the insulator's, and that for electrons is the insulator's conduction edge less the channel's. By our own rule, the glass's valence edge passes over one filled level for every 20 anions, which in oxides usually puts it 0.2 to 0.7 eV under the highest, and with nitrogen can put it further. Its conduction edge passes over up to as many empty levels that are spread over fewer than ten atoms.", "run_times": ["r²SCAN and HSE06 on the channel's crystal (4 atoms): 11 s on 16 vCPUs (Intel Xeon).", "melt, quench and vibrations of the glass with PET-MAD, 6 runs (100 atoms): 878 to 2,036 s each on 4 vCPUs (AMD EPYC, Intel Xeon).", "r²SCAN relaxation of the glass in the DFT code, 6 runs (100 atoms): 251 to 513 s each on 16 vCPUs (AMD EPYC, Intel Xeon).", "levels of the glass in the DFT code, once with HSE06 and twice with dielectric-dependent PBE0, 6 runs (100 atoms): 338 to 525 s each on 16 vCPUs (AMD EPYC, Intel Xeon).", "melt and quench of the insulator on the channel with PET-MAD, 10 runs (281 atoms): 863 to 5,090 s each on 16 vCPUs (AMD EPYC, Intel Xeon).", "r²SCAN relaxation of the stack in the DFT code, 10 runs (371 atoms): 368 to 1,240 s each on 16 vCPUs (AMD EPYC, Intel Xeon)."]}